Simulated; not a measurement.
{"formula": "CsNpSbO6", "space_group": "Imma", "property": "Mössbauer parameters", "of": {"nucleus": "237Np"}, "method": {"name": "r²SCAN", "program": "dft", "known_error": "In our tests its isomer shifts missed 6 measured ones by 6 mm/s on average, of a range of 92."}, "notes": ["The parameters are for atoms at rest. They are calculated with harder PAW data than usual. Velocities are for the γ ray of 59.54 keV. They are calculated without the U, on the structure and in the magnetic order that r²SCAN+U gave. The coupling is eQVzz, for the ground level's tabulated quadrupole moment Q of +3886 mb (Stone, IAEA, INDC(NDS)-0833, 2021).", "The isomer shift is against NpAl₂, from the density at the nucleus by a straight line that is fitted to the measured shifts of 6 sites. So few sites, of which only one is in a metal, make the known error itself unsure. The one of Np(VI) was missed by 16 mm/s when it was left out of the fit. We haven't compared this nucleus's calculated couplings with measured ones.", "Spin–orbit coupling is left out, which can move the gradients at and beside Np and Sb. In our tests it moved some heavy elements' by next to nothing, and Bi's in Bi₂Se₃ by over half.", "The gradients are those of the magnetic state, whose order, uneven filling of the orbitals or slight distortion can give a site a gradient or an asymmetry that the structure's symmetry forbids.", "The line was fitted to shifts from −57 to +35 mm/s, so one outside that range may be further off.", "The remaining notes are on the crystal's structure and ground state.", "The ground state's moments on neptunium are the spins alone, without the orbital moments that spin–orbit coupling brings. The real moments on neptunium, and their order, may be quite different, or they may vanish.", "With spin–orbit coupling a gap in r²SCAN+U is usually too narrow, so it needn't be nearer the real one than the gap without.", "r²SCAN+U can choose the wrong magnetic order, or give one to a crystal that really has none."], "caution": "The crystal's structure or ground state is in some doubt; see the notes after the results.", "structure": {"cell": {"a": 7.309, "b": 7.828, "c": 10.725}, "sites": [["Cs", "4e", 0, 0.25, 0.6145], ["Np", "4a", 0, 0, 0], ["Sb", "4c", 0.25, 0.25, 0.25], ["O", "4e", 0, 0.25, 0.3158], ["O", "4e", 0, 0.25, 0.9304], ["O", "16j", 0.1962, 0.0683, 0.1253]], "relaxed_in": "r²SCAN+U (U = 1 eV on Np)", "starting_structure": "a calculated one from the Alexandria database"}, "values": {"sites": {"Np": {"isomer_shift_mm_per_s": -61, "quadrupole_coupling_mm_per_s": null}}}, "ground_state": {"method": "r²SCAN+U", "program": "dft", "energy_above_hull_meV_per_atom": 0, "magnetic_order": "antiferromagnetic"}, "notes_on_the_results": {"notes": ["At Np the calculation gives a quadrupole coupling eQVzz of −27.12 mm/s, from Vzz = −13.9 at 51° to its shortest bond (to O) and η = 0.95, with Vzz in 10²¹ V/m².", "No quadrupole coupling is given as a value, since the f shell may be partly filled, and this calculation can't be relied on for which of its orbitals are filled.", "No hyperfine field is given, since at Np it usually comes mostly from the 5f electrons' orbital moment, which needs spin–orbit coupling.", "The remaining notes are on the crystal's structure and ground state.", "The electrons with a U may settle in several states, and this is the lowest that a search found in this cell."]}, "run_times": {"this_property": ["r²SCAN single point (18 atoms, 45 k-points, spin-polarised): 62 s on 4 vCPUs (Intel Xeon).", "r²SCAN single point (18 atoms, 5×5×5 k-mesh, spin-polarised): 50 s on 16 vCPUs (Intel Xeon).", "r²SCAN single point with electric field gradients (18 atoms, 5×5×5 k-mesh, spin-polarised, 800 eV cutoff): 2.1 min on 16 vCPUs (Intel Xeon).", "Together these used 52 vCPU-minutes."]}}